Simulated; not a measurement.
{"formula": "CsTlTe2", "space_group": "I4/mcm", "property": "band gap", "method": {"name": "HSE06, without phonons or spin–orbit coupling, but for the values that name the coupling", "program": "dft", "known_error": "In our tests on 56 compounds of Tl, Pb or Bi, HSE06 without spin–orbit coupling missed the measured gap by 0.5 eV on average, and was usually too wide."}, "notes": ["The change that spin–orbit coupling makes to the gap is from HSE06 made self-consistent with it.", "In our tests on 16 gaps under 4 eV, HSE06 with the coupling was 0.2 eV narrower than measured on average, and it can be 1 eV narrower in an ionic crystal.", "Coordinates of k are in the reciprocal axes of the conventional cell."], "structure": {"cell": {"a": 9.092, "c": 7.629}, "sites": [["Cs", "4a", 0, 0, 0.25], ["Tl", "4b", 0, 0.5, 0.25], ["Te", "8h", 0.1698, 0.6698, 0]], "relaxed_in": "r²SCAN+rVV10", "starting_structure": "a calculated one from the Open Quantum Materials Database"}, "values": {"band_gap_eV": 0.93, "gap_type": "indirect", "valence_top_at": "Γ", "conduction_bottom_at": "zone-boundary point k = (1, 0, 0)", "least_direct_gap_eV": 1.52, "least_direct_gap_at": "zone-boundary point k = (1, 0, 0)", "band_gap_with_spin_orbit_eV": 0.65, "least_direct_gap_with_spin_orbit_eV": 1.48}, "ground_state": {"method": "r²SCAN+rVV10", "program": "dft", "energy_above_hull_meV_per_atom": 11, "band_gap_eV": 0.5, "band_gap_with_spin_orbit_eV": 0.27, "magnetic_order": "none"}, "run_times": {"this_property": ["HSE06 single point with band energies, 2 runs (8 atoms): 10 s (3×3×3 k-mesh, bands at 1 k-point) and 12 s (45 k-points, bands at 5 k-points) on 16 vCPUs (AMD EPYC).", "HSE06+SOC single point with band energies (8 atoms, 3×3×3 k-mesh, bands at 1 k-point): 98 s on 16 vCPUs (Intel Xeon).", "Together these used 32 vCPU-minutes."]}}